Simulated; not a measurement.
{"material": "amorphous As₃₀Se₇₀", "family": "selector and phase-change alloys", "design": {"base": "Se", "second": "As", "second_percent": 30, "third": null, "third_percent": 0, "fourth": null, "fourth_percent": 0}, "nominal_atomic_percent": {"As": 30.0, "Se": 70.0}, "method": "One cell of this glass, which learned potentials quenched from the melt and DFT then relaxed. One cell's values scatter about the glass's. The melts were cooled under a load, which was chosen to bring six trial glasses near their measured densities. So fast a quench leaves more disorder than a real glass has, and the composition may really crystallise or unmix. VASP then calculated the cells in r²SCAN+rVV10 at one k-point, without spin. A cell counts as relaxed if no force is over 0.15 eV/Å. A learned potential proposes how the ions follow a strain or a field, and directions in which it slides are pinned. That can leave one cell's modulus a fifth too high. The moduli are Voigt's averages, an upper bound. Neighbours are counted within 0.4 Å of the sum of their covalent radii but not across four-membered rings, and their means are over the atoms. The mean bond length averages each kind of bond's median. The formation energy is from the elements' crystals and molecules, whose runs had their own cutoff and k-meshes, with no correction. The electrons' responses are plain r²SCAN's. The spectrum is of independent electrons on a finer mesh, with the empty bands raised by HSE06's shift. Tauc's line is fitted where α is 100,000 to 400,000 per cm. The index is at 1550 nm, from that spectrum alone. The index leaves out the defects' absorption, below the Tauc gap or under 0.25 eV in r²SCAN. A nearly gapless cell's index can be a fifth from the others'.", "check_against_measurements": {"summary": "Against measurements on chalcogenide films and glasses, this method's mean error, and its root-mean-square error in a change, were: density 3% low and 4% (32 cases, and 1 with no value); Young's modulus 14% low and 20% (32 cases); index 7% high and 11% (18 cases); dielectric constant κ 4% high and 24% (8 cases, and 2 with no value); Tauc gap 22% low and 29% (27 cases). Over amorphous materials of all sorts, they were 1% high and 2% for 50 bond lengths, and 1% high and 13% for 53 coordination numbers. Between like materials the Tauc gap did no better than predicting no change. There were too few cases to judge dielectric constant κ. No formation energy or thermal conductivity was compared.", "properties": {"density": {"bar": "met", "least_change_taken_as_resolved": "10%"}, "Young's modulus": {"bar": "missed, with an error in a change of 20%, against a bar of 13% and 44% for predicting no change", "least_change_taken_as_resolved": "22%"}, "refractive index": {"bar": "missed, with an error in a change of 11%, against a bar of 3.5% and 22% for predicting no change", "least_change_taken_as_resolved": "13%"}, "mean bond length": {"bar": "missed, with an error in a change of 2.7% among films, against a bar of 2% and 22% for predicting no change", "least_change_taken_as_resolved": "4%"}, "mean coordination number": {"bar": "missed, with an error in a change of 13% (15% among films), against a bar of 10% and 69% for predicting no change", "least_change_taken_as_resolved": "17%"}}, "failed": {"Tauc gap, between like materials": "an error in a change of 29%, against a bar of 9% and 24% for predicting no change"}}, "atoms_in_the_cell": {"As": 30, "Se": 70}, "density_g_per_cm3": 4.388, "youngs_modulus_gpa": 14.227, "mean_coordination": 2.3, "mean_bond_length_angstrom": 2.417, "formation_energy_ev_per_atom": -0.009, "bulk_modulus_gpa": 11.462, "shear_modulus_gpa": 5.501, "failures": [], "structure_from_the_learned_potential": {"cubic_cell_side_angstrom": 14.386, "positions_angstrom": {"As": [[12.772, 6.362, 8.242], [2.481, 6.318, 9.379], [7.117, 13.659, 5.961], [11.544, 13.008, 8.274], [7.933, 2.741, 3.169], [9.805, 8.804, 2.287], [10.606, 7.808, 13.121], [0.206, 9.277, 9.707], [9.582, 5.262, 4.76], [4.737, 5.064, 1.899], [8.728, 1.22, 0.139], [0.541, 12.321, 13.041], [5.33, 13.045, 3.03], [9.423, 0.226, 10.613], [9.394, 11.735, 0.177], [5.646, 8.007, 9.668], [2.788, 11.374, 6.271], [2.01, 4.152, 3.388], [13.762, 11.773, 4.593], [0.616, 1.486, 14.132], [8.309, 10.097, 5.173], [3.067, 2.681, 8.438], [10.214, 5.144, 10.431], [1.054, 12.822, 9.926], [3.965, 9.162, 0.407], [9.175, 4.723, 13.84], [0.78, 8.567, 4.519], [5.586, 11.316, 8.686], [6.33, 2.256, 9.815], [14.202, 2.369, 7.197]], "Se": [[1.354, 11.568, 3.235], [11.404, 5.719, 13.995], [12.278, 9.199, 14.141], [6.133, 3.506, 0.491], [13.926, 2.55, 1.633], [6.099, 6.045, 8.322], [1.329, 7.923, 8.012], [6.532, 6.721, 6.107], [12.236, 8.097, 6.647], [1.741, 7.585, 2.545], [7.326, 10.358, 11.654], [10.456, 11.142, 2.254], [3.933, 8.465, 2.72], [10.401, 13.907, 14.059], [13.441, 2.566, 12.598], [5.078, 10.888, 11.114], [0.403, 11.396, 6.8], [2.002, 10.648, 10.482], [13.999, 13.776, 0.313], [8.586, 1.902, 9.074], [2.297, 4.784, 7.535], [7.441, 14.122, 11.902], [7.834, 9.104, 9.706], [2.081, 13.815, 11.909], [8.976, 3.017, 5.355], [4.718, 4.506, 11.68], [12.851, 6.144, 3.174], [4.134, 14.278, 1.311], [9.157, 5.22, 8.282], [9.845, 2.635, 12.857], [5.4, 0.4, 4.721], [9.355, 12.654, 9.185], [4.519, 12.632, 13.938], [11.312, 4.508, 7.563], [7.542, 8.932, 3.223], [1.113, 1.868, 3.237], [8.397, 5.878, 11.803], [4.321, 3.854, 3.97], [0.624, 5.769, 10.889], [5.373, 7.462, 13.792], [5.695, 10.852, 0.538], [2.678, 13.041, 4.489], [10.976, 0.536, 6.895], [7.998, 5.172, 2.891], [8.842, 13.803, 4.295], [2.554, 4.502, 1.065], [4.719, 2.697, 13.224], [11.61, 4.299, 3.793], [8.33, 8.213, 6.71], [11.151, 11.421, 6.506], [10.825, 9.589, 7.984], [2.036, 1.54, 6.582], [5.719, 14.357, 10.328], [3.574, 6.258, 12.691], [11.217, 10.974, 13.056], [7.64, 13.523, 2.261], [14.126, 6.456, 5.189], [3.768, 12.812, 7.955], [0.478, 2.667, 10.743], [6.284, 11.372, 5.589], [11.451, 7.235, 10.063], [13.042, 0.771, 5.782], [13.367, 12.513, 11.17], [8.717, 8.422, 0.191], [13.182, 9.625, 3.645], [4.665, 9.253, 7.885], [13.893, 1.104, 9.243], [0.742, 7.979, 11.684], [9.939, 2.132, 2.014], [5.339, 2.429, 7.612]]}}, "structure_relaxed_by_dft": {"cubic_cell_side_angstrom": 14.329, "positions_angstrom": {"As": [[12.537, 6.286, 8.095], [2.22, 6.244, 9.697], [7.67, 13.503, 5.924], [11.59, 12.886, 8.165], [7.936, 2.814, 3.071], [9.912, 8.748, 2.118], [10.539, 7.727, 12.96], [0.133, 9.274, 9.618], [9.591, 5.307, 4.718], [4.33, 4.87, 2.126], [8.602, 1.204, 14.301], [0.625, 12.128, 12.687], [5.641, 13.145, 3.136], [9.42, 0.216, 10.456], [9.445, 11.675, 0.009], [5.537, 8.089, 9.652], [2.846, 11.352, 6.325], [1.806, 3.449, 3.732], [13.865, 11.745, 4.422], [0.525, 1.235, 14.117], [8.505, 9.819, 5.118], [3.044, 2.592, 8.628], [10.006, 5.162, 10.365], [0.963, 12.982, 9.609], [3.845, 9.531, 0.506], [9.07, 4.659, 13.782], [0.923, 8.53, 4.565], [5.663, 11.4, 8.7], [6.429, 2.306, 9.828], [14.117, 2.442, 7.236]], "Se": [[1.618, 11.559, 3.212], [11.31, 5.64, 13.906], [12.26, 9.172, 13.839], [5.943, 3.744, 0.552], [13.754, 2.001, 1.825], [5.8, 6.061, 8.354], [1.231, 7.728, 8.066], [6.379, 6.616, 6.143], [12.223, 8.059, 6.462], [2.278, 7.432, 2.867], [7.198, 10.238, 11.75], [10.578, 11.088, 2.045], [4.149, 8.841, 2.813], [10.339, 13.878, 13.784], [13.197, 2.42, 12.753], [5.043, 11.052, 11.091], [0.39, 11.316, 6.67], [1.984, 10.735, 9.899], [13.989, 13.351, 0.162], [8.442, 1.569, 8.715], [2.072, 4.652, 7.858], [7.442, 14.009, 11.788], [7.773, 9.086, 9.746], [2.028, 13.817, 11.645], [9.111, 2.995, 5.195], [4.196, 4.777, 11.923], [12.942, 6.084, 2.936], [4.287, 0.102, 1.564], [8.842, 5.134, 8.286], [9.538, 2.658, 12.524], [5.819, 0.399, 4.951], [9.524, 12.418, 9.313], [4.927, 13.033, 14.04], [10.961, 4.473, 7.456], [7.681, 8.722, 3.155], [1.044, 1.139, 3.296], [8.254, 5.932, 11.816], [4.178, 3.475, 4.127], [0.287, 5.955, 11.146], [5.098, 7.867, 13.604], [5.769, 11.027, 0.567], [2.899, 12.985, 4.546], [10.94, 0.512, 6.866], [7.9, 5.234, 2.9], [9.217, 13.879, 4.12], [2.183, 4.075, 1.414], [4.553, 2.838, 13.285], [11.615, 4.347, 3.706], [8.297, 8.02, 6.722], [11.024, 11.396, 6.353], [10.747, 9.513, 7.788], [1.995, 1.498, 6.737], [5.64, 0.076, 10.356], [3.291, 6.27, 13.485], [11.147, 10.872, 12.698], [7.885, 13.518, 2.181], [14.153, 6.403, 4.995], [3.869, 12.888, 7.897], [0.222, 2.929, 10.919], [6.638, 11.318, 5.471], [11.231, 7.276, 9.863], [13.022, 0.752, 5.809], [13.301, 12.409, 10.878], [8.697, 8.411, 0.099], [13.377, 9.578, 3.451], [4.759, 9.347, 7.784], [13.697, 1.318, 9.349], [0.957, 8.183, 11.624], [9.866, 2.41, 1.648], [5.277, 2.558, 7.706]]}}, "run_times": ["melt and quench on a learned NEP in LAMMPS, and an anneal on PET-MAD-S 1.6, 6 runs (100 atoms): 1,373 to 1,477 s each on 4 vCPUs (AMD EPYC).", "r²SCAN+rVV10 relaxation in VASP, 6 runs (100 atoms): 608 to 2,382 s each on 16 vCPUs (AMD EPYC).", "r²SCAN response to a field in VASP, 2 runs (100 atoms): 1,577 to 2,388 s each on 16 vCPUs (AMD EPYC).", "r²SCAN+rVV10 force constants in VASP, 2 runs (100 atoms): 773 to 836 s each on 16 vCPUs (AMD EPYC).", "r²SCAN+rVV10 elastic constants in VASP, 6 runs (100 atoms): 658 to 1,492 s each on 16 vCPUs (AMD EPYC, Intel Xeon).", "HSE06 levels in VASP, 4 runs (100 atoms): 174 to 1,268 s each on 16 vCPUs (AMD EPYC, Intel Xeon).", "r²SCAN optical spectrum in VASP, 4 runs (100 atoms): 371 to 799 s each on 16 vCPUs (AMD EPYC, Intel Xeon).", "r²SCAN response to a field in VASP, with no result, 2 runs: 97 to 109 s each on 16 vCPUs (Intel Xeon)."]}